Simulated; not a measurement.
{"formula": "Tl2Pu2Cl7", "space_group": "Cmmm", "property": "band gap", "method": {"name": "HSE06, without phonons or spin–orbit coupling", "program": "dft"}, "notes": ["HSE06 exaggerates a metal's splitting of the spins, and can make a half-metal of one that really has no such gap, or no moments.", "The calculation keeps the crystal's symmetry, so it could miss a gap that needs orbitals or charges to order, or atoms to pair.", "The remaining notes are on the crystal's structure and ground state.", "A partly filled 5f shell has several states in r²SCAN, and a calculation can end in one that is up to 0.1 eV per atom above the lowest, with another gap and another ranking of the magnetic orders. In our tests, r²SCAN's volumes for metals with moments on plutonium ran from 6% too small to 10% too large.", "The ground state's moments on plutonium are the spins alone, without the orbital moments that spin–orbit coupling brings. The real moments on plutonium, and their order, may be quite different, and in many such metals they vanish.", "DFT can miss strong correlation in the 5f bands of plutonium, so the real states at the Fermi level may be quite different.", "Without a U, r²SCAN+rVV10 can turn an insulating oxide or halide with moments into a metal.", "r²SCAN+rVV10 can give a metal moments that are too large, or that the real one lacks, and can choose the wrong order."], "caution": "Some of these results are doubtful; see the notes after them.", "values": {"band_gap_eV": 0.0, "gap_of_one_spin_eV": 4.69}, "structure": {"cell": {"a": 8.762, "b": 10.481, "c": 7.08}, "sites": [["Tl", "4g", 0.285, 0, 0], ["Pu", "4j", 0, 0.2215, 0.5], ["Cl", "2c", 0.5, 0, 0.5], ["Cl", "4k", 0, 0, 0.2601], ["Cl", "8m", 0.25, 0.25, 0.2515]], "relaxed_in": "r²SCAN+rVV10", "starting_structure": "a calculated one from the Alexandria database"}, "ground_state": {"method": "r²SCAN+rVV10", "program": "dft", "energy_above_hull_meV_per_atom": 51, "band_gap_eV": 0.0, "band_gap_with_spin_orbit_eV": 0.0, "magnetic_order": "ferromagnetic", "kind_of_order_is_decided_in_this_method": false}, "notes_on_the_results": {"notes": ["The bands touch, cross or nearly do, so any gap is under 0.05 eV.", "The band edges aren't followed once the gap has closed, so how far the bands overlap or have crossed is unknown.", "It is a half-metal in HSE06: the minority spin has a gap of 4.69 eV, with the Fermi level about 3.9 eV above the gap's lower edge.", "In r²SCAN+rVV10 it is a half-metal too.", "The remaining notes are on the crystal's structure and ground state.", "The magnetic order is undecided, since the lowest states are too close to rank with confidence."], "on_the_method": {"known_error": "In our tests HSE06 and r²SCAN disagreed on which magnets are half-metals, as on Co₂MnSi and Co₂FeSi, and we have no test of one spin's gap against measurement."}}, "run_times": {"this_property": ["HSE06 single point with band energies (11 atoms, 48 k-points, bands at 11 k-points, spin-polarised): 11 min on 16 vCPUs (Intel Xeon).", "HSE06 single point with band energies (11 atoms, 48 k-points, bands at 11 k-points, spin-polarised): 25 min on 32 vCPUs (Intel Xeon).", "PBEsol+U single point, 3 runs (11 atoms, 8 k-points, spin-polarised): 10 to 15 s each on 4 vCPUs (Intel Xeon), summing to 39 s.", "PBEsol+U search for the lowest filling of the orbitals (11 atoms, 8 k-points, spin-polarised, light settings): 78 s on 4 vCPUs (Intel Xeon).", "Together these used 16 vCPU-hours."]}}